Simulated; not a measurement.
{"formula": "Cu8In3Sn", "space_group": "P3m1", "property": "orbital make-up of the electronic states", "method": {"name": "r²SCAN, with Löwdin's projections of the states", "program": "our DFT code", "known_error": "In our tests on 61 crystals, our DFT code and VASP agreed within 0.05 eV on a centre and 1 point on a share nine times in ten, but another choice of orbitals often changes a share by 10 to 60% of itself, and typically moves a centre by 0.1 eV, or by 0.3 for an early metal's d and 0.7 for a metal's p."}, "notes": ["Our DFT code projects the states on free atoms' orbitals, made orthogonal by Löwdin's method, and our own script averages over energy, so counts and shares are approximate.", "A shell's centre is the mean energy of the middle 80% of its filled states, over all its element's atoms, and its marks are the means around their 10% and 90% points. Its count includes its share of the bonds, so a formally empty shell has one too.", "Energies are from the Fermi level, and states are counted down to −12 eV, or −17 for In 5s, In 5p, Sn 5s and Sn 5p. A shell may have gaps between its marks, so its centre is a mean and needn't be a level. Weight in a distant band can pull a mark far out, and the centre too.", "Densities of states are of both spins, and are converged to about 5%, except beside narrow peaks and in dips. Those at the Fermi level are averaged over about 0.1 eV, so beside a steep edge they take in its tail.", "The rest of the states lies in shells that aren't named, such as most elements' outer s, or in no orbital, as between the atoms. Most metals' empty p shells aren't projected on, so their neighbours' counts and shares take in part of that weight.", "These states are calculated without spin–orbit coupling, which would split In 5p and Sn 5p.", "The remaining notes are on the crystal's structure and ground state.", "r²SCAN puts grey tin, the reference for Sn, about 0.1 eV per atom too far below white tin, the metal (against the real difference in Mehl et al., arXiv:2010.07168). So a metal's formation energy can be about 0.1 eV too high for each Sn atom, as our fit to measured intermetallics also finds, with a wide scatter. That changes its energy above the hull only where elemental Sn is a competing phase."], "caution": "The crystal's structure or ground state is in some doubt; see the notes after the results.", "values": {"filled_shells": {"Cu 3d": {"electrons_per_atom": 9.8, "centre_eV": -3.24, "lower_mark_eV": -4.5, "upper_mark_eV": -2.1}, "In 5s": {"electrons_per_atom": 1.2, "centre_eV": -6.03, "lower_mark_eV": -9.8, "upper_mark_eV": -1.1}, "In 5p": {"electrons_per_atom": 2.5, "centre_eV": -4.26, "lower_mark_eV": -8.4, "upper_mark_eV": -0.8}, "Sn 5s": {"electrons_per_atom": 1.5, "centre_eV": -7.24, "lower_mark_eV": -10.5, "upper_mark_eV": -1.3}, "Sn 5p": {"electrons_per_atom": 2.9, "centre_eV": -4.22, "lower_mark_eV": -7.7, "upper_mark_eV": -0.9}}, "states_at_the_fermi_level_per_eV_per_atom": 0.21, "mean_states_per_eV_per_atom_in_ranges_from_the_fermi_level": {"−1.5 to 0 eV": 0.36, "−0.3 to 0 eV": 0.21, "0 to 0.3 eV": 0.23, "0 to 1.5 eV": 0.27}, "shares_at_the_fermi_level_percent": {"In 5p": 24, "Cu 3d": 19, "In 5s": 14, "Sn 5p": 8, "Sn 5s": 5, "the rest": 29}, "states_at_the_fermi_level_per_eV_per_atom_of_its_element": {"Cu 3d": 0.062, "In 5s": 0.12, "In 5p": 0.21, "Sn 5s": 0.14, "Sn 5p": 0.21}}, "structure": {"cell": {"a": 5.014, "c": 8.186}, "sites": [["Cu", "1a", 0, 0, 0], ["Cu", "1a", 0, 0, 0.4991], ["Cu", "3d", 0.1679, 0.8321, 0.2486], ["Cu", "3d", 0.8326, 0.1674, 0.7495], ["In", "1b", "1/3", "2/3", 0.5645], ["In", "1b", "1/3", "2/3", 0.942], ["In", "1c", "2/3", "1/3", 0.0524], ["Sn", "1c", "2/3", "1/3", 0.4393]], "relaxed_in": "r²SCAN", "starting_structure": "a calculated one from the Alexandria database"}, "ground_state": {"method": "r²SCAN", "program": "our DFT code", "energy_above_hull_meV_per_atom": 51, "magnetic_order": "none"}, "notes_on_the_results": {"notes": ["Within 1.5 eV of the Fermi level the density of states, per eV and atom and averaged over about 0.1 eV, is highest (0.54) at −1.40 eV. Within 1.5 eV of the Fermi level it is lowest (0.21) at −0.15 eV.", "The remaining notes are on the crystal's structure and ground state.", "Another structure of this formula, one from Alexandria in space group R3m, lies 25 meV per atom below the crystal."]}, "run_times": {"this_property": ["Our DFT code, r²SCAN single point with density of states (12 atoms, 320 k-points, 1,800-point k-mesh for the density of states): 55 s on 16 vCPUs (Intel Xeon)."]}}